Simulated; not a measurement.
{"formula": "K2CuAs", "space_group": "Cmcm", "property": "barrier to an ion's migration", "of": {"ion": "Cu", "charge": 1, "mechanism": "interstitial", "path": "the easiest"}, "method": {"name": "HSE06 in a supercell, on paths from nudged elastic bands in the learned potential PET-MAD", "program": "The DFT code, with UPET 0.3.1 and ASE 3.30 for the paths", "known_error": "In our tests on 21 barriers of charged defects in insulators, nearly all of them vacancies, HSE06 missed the measured one by 0.16 eV on average and was too low in 17, where r²SCAN missed by 0.13 eV."}, "notes": ["The barrier is the least energy, above the lowest form of one isolated interstitial, at which the hops that were found join into an endless path. The energy to make the interstitial, its binding to other defects, and zero-point motion are left out.", "The supercell has 64 atoms and repeats every 12.5 Å, with the crystal's lattice held. The interstitial is made by adding Cu⁺, against a uniform background charge, so no polaron goes with it. The lattice is r²SCAN+rVV10's, and HSE06's own could give another barrier. Nothing is added to HSE06 for the dispersion forces that the ground state's method has. The potential has no notion of charge, so its own energies may be those of another charge.", "The potential's own figures, the hops' lengths and the size corrections come from structures that the learned potential PET-MAD relaxed and DFT didn't. The potential was trained on r²SCAN, and has no notion of charge.", "Each energy has its own size correction, for the strain between the defect and its periodic copies, which the potential finds in a cell of 320 atoms.", "HSE06 samples the supercell's whole zone with one special k-point.", "The search follows a limited number of forms and hops, and can miss a lower path.", "Fixed settings of the search for hops, unless a run says otherwise: BFGS relaxes the defect's forms to 0.015 eV/Å or for 150 steps, whichever comes first. Each hop is first relaxed halfway along, in up to 5 of the roomiest ways past the atoms in between. Only hops that may bear on a barrier, and a few more, get a band, by one of those ways. Another way gets one only if its middle lies below that band's top, so a lower way can be missed. A band starts with 5 to 9 images between its ends, and has springs of 1 eV/Å² and the improved tangent. FIRE moves it to 0.3 eV/Å or for 25 steps, and then, with its top image climbing and looser limits for the others, to 0.04 eV/Å or for 80 steps. A band that passes a resting place is split there. A top image that hasn't settled is then moved on its own, by BFGS. A hop is given up if its ends relax to other places, if over 0.12 eV/Å is left on its top image, or if an atom jumps over 2.2 Å between images. In a larger cell BFGS relaxes each form and saddle to 0.01 eV/Å or for 110 steps, with a saddle kept from moving along its unstable mode, or along its band if none is found. It counts as lost there if its fastest atom's distance to one of its 4 nearest neighbours changes by over 0.3 Å. Any band still running 120 minutes into the search is stopped, and so is any relaxation at 180 minutes.", "Fixed settings of the denser bands in PET-MAD: up to 12 hops that still have no saddle, and may decide the easiest path or the barrier that was asked for, get such bands from two starts, and keep the lower. Those have 7 to 35 images between their ends, whatever number the run has set, and springs of 5 eV/Å². FIRE moves them whole for up to 250 steps, and only then do their top images climb, by BFGS. They are given up 220 minutes into the search, and in this potential the search's other two limits on time are 180 minutes longer than usual.", "Fixed settings of DFT's correction of a hop: it takes up to 10 quasi-Newton steps, which start from the potential's force constants and move no atom over 0.2 Å. They end once the next is predicted to change the energy by under 0.02 eV, or 0.06 after the last that is allowed, and that change is added. A saddle whose first forces reach 0.15 eV/Å (rms) is also tested by a step off it, if any step is left. HSE06 takes its own such steps after the semilocal functional's, from that one's geometry and force constants wherever it has settled the cell.", "The remaining notes are on the crystal's structure and ground state.", "The gap in r²SCAN+rVV10 is typically 20 to 30% too narrow, by our tests."], "caution": "Some of these results are doubtful; see the notes after them.", "values": {"barrier_eV": 0.39, "path_crosses_the_crystal": "along c", "hops_calculated_in_DFT": [{"between": "form A and form C", "atoms_move_by_Å": [2.39, 1.98, 1.11], "saddle_above_the_lowest_form_eV": 0.39}, {"between": "form A and form C", "atoms_move_by_Å": [1.3, 1.11], "saddle_above_the_lowest_form_eV": 0.39}], "energy_above_the_lowest_form_eV": {"form B": 0.0, "form A": 0.1, "form D": 0.23, "form C": 0.34}, "neighbours_of_the_ion_that_moves_farthest": {"at_the_limiting_saddle": "2 Cu at 2.28 to 2.35 Å and 2 As at 2.46 to 2.84 Å", "nearest_other_atom_there": "K at 2.90 Å", "nearest_Cu_when_it_is_on_its_lattice_site": "2 at 2.89 Å"}, "size_correction_in_the_barrier_eV": 0.03, "by_the_learned_potential_alone": {"barrier_eV": 0.21, "energies_along_the_limiting_hop_without_size_correction_eV": [0.0, 0.11, 0.13, 0.14, 0.1, 0.14, 0.05], "limiting_hop_bows_by_Å": 0.6}}, "structure": {"cell": {"a": 9.944, "b": 7.527, "c": 5.786}, "sites": [["K", "8g", 0.169, 0.3544, 0.25], ["Cu", "4a", 0, 0, 0], ["As", "4c", 0, 0.7589, 0.25]], "relaxed_in": "r²SCAN+rVV10", "starting_structure": "a calculated one from the Materials Project"}, "ground_state": {"method": "r²SCAN+rVV10", "program": "dft", "energy_above_hull_meV_per_atom": 0, "magnetic_order": "none"}, "notes_on_the_results": {"notes": ["As the potential relaxes it, without DFT, the interstitial can rest in several forms. Form A is at (0.00, 0.18, 0.25), with 2 Cu at 2.35 Å and 2 As at 2.49 Å. Form B, which is 0.09 eV higher, is at (0.00, 0.50, 0.00), with 2 As at 2.27 Å and 4 K at 2.88 Å. Form C, which is 0.14 eV higher, is a pair of Cu atoms 2.25 Å apart, in place of one on a site of Cu. Form D, which is 0.12 eV higher, is at (0.28, 0.54, 0.25), with 2 As at 2.50 to 2.53 Å, 2 Cu at 2.54 Å and 4 K at 2.78 to 3.24 Å.", "The potential's figures are counted from its own lowest form, which it puts 0.09 eV below the one that is lowest in HSE06.", "The path passes a resting place that DFT didn't calculate, and that the potential, on a structure that it alone relaxed, puts within 0.10 eV of the lowest form. If DFT had it lower than that form, the barrier would be higher by the difference.", "In the potential, and before any correction for the cell's size, the limiting hop has a resting place on the way, 0.04 eV below the saddle.", "For comparison, r²SCAN+rVV10 by the DFT code puts the limiting saddle 0.17 eV above the same form of the interstitial, with the same correction for the cell's size, where HSE06 has 0.39. r²SCAN+rVV10's forces were already small for the saddle, which it left as the potential had relaxed it.", "On the interstitial as r²SCAN+rVV10 had relaxed it, HSE06 found forces of 0.09 eV/Å (rms), and took 1 step, which moved atoms by up to 0.08 Å. On the saddle as the potential had relaxed it, HSE06 found forces of 0.10 eV/Å (rms), and took 1 step, which moved atoms by up to 0.07 Å.", "Of 28 candidate hops, the potential has a finished band for 11. The search dropped 11 of the 28 beforehand, for lying over about 5 eV halfway or for sliding to another resting place. With no correction for the cell's size, it has the limiting hop's top at 0.14 eV. The lowest hops that this calculation left to the potential are one from form D to form D, of 4.30 Å, with its top at 0.37 eV; one from form D to form C, in which 2 atoms move together, by 1.64 and 1.11 Å, at 0.39 eV; one from form A to form D, of 2.38 Å in the ab plane, at 0.40 eV. Those with no finished band include one from form D to form C, in which 2 atoms move, by 4.17 and 1.11 Å, whose roughly relaxed middle lies at 0.24 eV.", "HSE06's barrier was sought only for the easiest path. In the semilocal functional, the easiest path takes 0.28 eV, and joining hops into one network in all three directions takes 0.48 eV, by a calculation that rests partly on structures which only the potential relaxed.", "To the potential this lattice is squeezed, with a mean pressure of 0.6 GPa, which can shift its own values.", "In the supercell the potential has 0.13 eV for the saddle that limits its own easiest path, and on the same structures, with no atom moved, a second potential, PET-OMat, has 0.11 eV."]}, "run_times": {"this_property": ["HSE06 single point, 13 runs: from 10 s (8 atoms, 36 k-points) to 5.0 min (65 atoms, 1 k-point, charged cell) on 16 vCPUs, summing to 24 min.", "r²SCAN+rVV10 single point, 11 runs: from 6 s (8 atoms, 36 k-points) to 49 s (65 atoms, 1 k-point, charged cell) on 4 vCPUs, summing to 7.5 min.", "The learned potential PET-MAD, relaxations and nudged elastic bands for an interstitial's hops, then single points of the smaller cell in PET-OMat (65 atoms, at least 11 paths, minima and saddles relaxed again with 321 atoms): 22 min on 16 vCPUs (AMD EPYC).", "The learned potential PET-MAD, finite-difference Hessian to precondition DFT's steps, 6 runs (65 atoms): 49 to 60 s each on 4 vCPUs (AMD EPYC), summing to 5.5 min.", "Together these used 13 vCPU-hours."]}}